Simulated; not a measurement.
{"formula": "BiAlO3", "space_group": "R3c", "property": "surface energy and band edges", "of": {"face": "(1 1 -2 0)", "termination": "O, with O at 0.09 Å and O at 1.09 Å beneath it as cut"}, "method": {"name": "r²SCAN on a slab", "program": "dft"}, "notes": ["The cut parts a slightly buckled plane of atoms, and a face that ends in the whole plane can have very different values.", "The slab is bare and stoichiometric. A learned potential (PET-OMat) chose its cut and starting positions, from which r²SCAN relaxed it.", "The values leave out spin–orbit coupling.", "The remaining notes are on the crystal's structure and ground state.", "The measured crystal that matches it was made under high pressure, and may be only metastable at normal pressure.", "A real form can lie above another if it is made at high pressure or temperature. DFT can also misrank two forms, as r²SCAN puts rutile above anatase, and hcp Co above bcc.", "With spin–orbit coupling a gap in r²SCAN is usually too narrow, so it needn't be nearer the real one than the gap without."], "caution": "Some of these results are doubtful; see the notes after them.", "values": {"surface_energy_J_per_m2": null, "ionisation_energy_eV": null, "electron_affinity_eV": null}, "structure": {"cell": {"a": 5.373, "c": 13.357}, "sites": [["Bi", "6a", 0, 0, 0], ["Al", "6a", 0, 0, 0.2241], ["O", "18b", 0.1353, 0.3445, 0.295]], "relaxed_in": "r²SCAN", "starting_structure": "a measured one from the Crystallography Open Database", "slab": {"atoms": 40, "thickness_A": 10.7, "surface_cell": {"a": 5.43, "b": 7.64, "gamma": 89.2}}}, "ground_state": {"method": "r²SCAN", "program": "dft", "energy_above_hull_meV_per_atom": 53, "magnetic_order": "none"}, "notes_on_the_results": {"notes": ["More than 3.5 Å below the face, neighbouring atoms move 1.3 Å against each other as the slab relaxes, so it may no longer be a piece of this crystal. So its figures are unreliable, and none is given as a value.", "The cut breaks 9.7 Al–O (1.87 to 1.98 Å) and 9.7 Bi–O (2.29 to 2.54 Å) bonds per nm², besides 14.5 Bi–O (2.93 Å) contacts, for the two new faces together.", "The remaining notes are on the crystal's structure and ground state.", "Another structure of this formula, one built by analogy with a form of BiGaO₃, in space group Pcca, lies 7 meV per atom below the crystal.", "Without spin–orbit coupling, a wide gap in r²SCAN of an oxide of Bi is typically within about 10% of the measured edge of absorption."], "on_the_method": {"known_error": "None applies, since it gives no value."}}, "run_times": {"this_property": ["The learned potential PET-OMat, first guess at the structure, which DFT may not use (10 atoms): 12 s on 4 vCPUs (AMD EPYC).", "The learned potential PET-OMat, screening and relaxations of candidate slabs, 5 runs (at most 128 atoms): from 74 s (1 face) to 12 min (13 faces) on 16 vCPUs (AMD EPYC), summing to 22 min.", "r²SCAN single point, 13 runs: from 15 s (50 atoms, 16 k-points, cell with vacuum) to 18 min (100 atoms, 66 k-points, cell with vacuum) on 16 vCPUs, summing to 31 min.", "r²SCAN single point, 6 runs: from 6 s (10 atoms, 112 k-points) to 29 s (20 atoms, 72 k-points) on 4 vCPUs, summing to 80 s.", "r²SCAN relaxation in a fixed cell, 4 runs (cell with vacuum): from 4.3 min (60 atoms, 6 k-points, 10 steps) to 6.9 min (100 atoms, 6 k-points, 12 steps) on 16 vCPUs, summing to 24 min.", "r²SCAN single point with band energies (100 atoms, 12 k-points, bands at 22 k-points, cell with vacuum): 5.6 min on 16 vCPUs (AMD EPYC).", "r²SCAN single point with band energies (10 atoms, 4×4×4 k-mesh, bands at 1 k-point): 4 s on 4 vCPUs (AMD EPYC).", "HSE06 single point with band energies (10 atoms, 4×4×4 k-mesh, bands at 1 k-point): 19 s on 16 vCPUs (Intel Xeon).", "Together these used 22 vCPU-hours.", "These runs were for 7 cuts of its faces together."]}}